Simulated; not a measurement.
{"formula": "NaF", "space_group": "Fm-3m", "property": "sound speeds, the Debye temperature, and rough estimates of the thermal conductivity", "method": {"name": "Christoffel's equation for sound, starting from the crystal as relaxed in AM05", "program": "VASP 6.6.1", "run_in": "AM05", "by_quantity": ["Debye temperature, longitudinal speed of sound, transverse speed of sound: AM05, from the elastic constants"], "in_general": "The elastic constants, from strained cells in the ground state's own method, give the speeds and the Debye temperature. Cahill's model gives the conductivity of a glass, and Slack's formula a rough one for the crystal, with no scattering calculated and the anharmonicity guessed from Poisson's ratio. In our test on 51 measured crystals, with r²SCAN's elastic constants, Slack's was typically off by a factor of 2.6, either way. The ground state's own program gives the stresses. Our own scripts fit the elastic constants to them, and apply the published formulas."}, "values": {"longitudinal_sound_speed_of_a_polycrystal_in_km/s": 5.54, "shear_sound_speed_of_a_polycrystal_in_km/s": 3.32, "Debye_mean_of_the_sound_speeds_in_km/s": 3.66, "highest_sound_speed_in_any_direction_in_km/s": 5.72, "lowest_sound_speed_in_any_direction_in_km/s": 3.17, "acoustic_impedance_of_a_polycrystal_in_MRayl": 15.0, "Debye_temperature_from_the_elastic_constants_in_K": 466, "least_lattice_thermal_conductivity_at_300_K_by_Cahill's_model_in_W/(m_K)": 1.07, "lattice_thermal_conductivity_at_300_K_by_Slack's_formula_in_W/(m_K)": 18.2}, "structure": {"cell": {"a": 4.683}, "sites": [["Na", "4a", 0, 0, 0], ["F", "4b", 0.5, 0.5, 0.5]], "relaxed_in": "AM05", "starting_structure": "a measured one from the Crystallography Open Database"}, "notes_on_the_results": {"notes": ["Sound, from the elastic constants by VASP's AM05: in a polycrystal 5.54 km/s lengthwise and 3.32 in shear, from a bulk modulus of 43.4 GPa, a shear modulus of 29.9 GPa and a density of 2.72 g/cm³. Its acoustic impedance is 15.0 MRayl.", "The three waves' speeds in km/s are 5.72, 3.17 and 3.17 along a. Over all directions they range from 3.17 to 5.72.", "Debye temperature: 466 K, from a mean speed of 3.66 km/s, which is over the single crystal's directions and weights the slowest waves most.", "Cahill's model gives 1.07 W/(m K) at 300 K for the conductivity that its lattice would have as a glass, which is roughly the least that it could have.", "Slack's formula gives 18 W/(m K) at 300 K, for 2 atoms in the primitive cell and a Grüneisen parameter of 1.37, which is only guessed from Poisson's ratio, 0.22. No scattering of phonons was calculated."]}, "run_times": {"this_calculation": ["The learned potential PET-OMat, finite-difference Hessian to precondition DFT's relaxation, 2 runs (2 atoms): 1 s each on 4 vCPUs (AMD EPYC).", "VASP, AM05 relaxation in a fixed cell for the elastic constants, 2 runs (2 atoms, 9×9×9 k-mesh, 1 step): 12 s each on 16 vCPUs (AMD EPYC).", "Together these used 6.5 vCPU-minutes."]}}